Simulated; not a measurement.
{"formula": "Ba3SnP3", "space_group": "P2_1/c", "property": "point defect", "of": {"defect": "C on P's site", "site": ["P", "4e", 0.1664, 0.1322, 0.433]}, "method": {"name": "HSE06 supercell at one k-point, with the atoms held where r²SCAN+rVV10 left them after a search in PBEsol, and corrected for its size", "program": "VASP 6.6.1, with our DFT code for the band gap and the permittivities, and pydefect 0.10.1 for the correction", "known_error": "Only two deep acceptors' levels were checked, which were 0.06 and 0.13 eV deeper than measured; it binds localised holes less deeply than our study in r²SCAN, by up to 2 eV in the widest gaps."}, "notes": ["VASP then ran HSE06 on four of the defect's structures and on the perfect cell, with the atoms held. Those are the states that were stable in r²SCAN or might become so, and the hybrid hasn't tested any other charge. The valence-band top is the perfect cell's highest level, moved by r²SCAN's step from its k-point to the true top, and the gap of 1.4 eV is HSE06's by our DFT code. These values leave out spin–orbit coupling, which hardly changes the ground state's gap."], "caution": "Some of these results are doubtful; see the notes after them.", "values": {"host_band_gap_eV": 1.38, "stable_charges": [1, 0, -1], "transition_levels": [{"charges": "+1/0", "above_valence_band_eV": 0.22, "below_conduction_band_eV": 1.16}, {"charges": "0/-1", "above_valence_band_eV": 0.38, "below_conduction_band_eV": 1.0}]}, "structure": {"cell": {"a": 8.819, "b": 12.697, "c": 8.625, "beta": 114.23}, "sites": [["Ba", "4e", 0.0001, 0.1648, 0.0088], ["Ba", "4e", 0.2321, 0.5696, 0.2016], ["Ba", "4e", 0.4396, 0.2053, 0.821], ["Sn", "4e", 0.3354, 0.5062, 0.8616], ["P", "4e", 0.1664, 0.1322, 0.433], ["P", "4e", 0.2574, 0.6972, 0.8749], ["P", "4e", 0.3407, 0.0314, 0.0806]], "relaxed_in": "r²SCAN+rVV10", "starting_structure": "a calculated one from the Materials Project"}, "ground_state": {"method": "r²SCAN+rVV10", "program": "our DFT code", "energy_above_hull_meV_per_atom": 0, "magnetic_order": "none"}, "notes_on_the_results": {"notes": ["Charges from +1 to −1 were calculated, in a supercell of 56 atoms whose images lie 9.5 Å apart. There, at one mean-value k-point, away from Γ, VASP relaxed twelve defect structures with PBEsol, and then, with r²SCAN+rVV10, the best at each charge that the defect held. A relaxation stops, often at its first step in the second functional, once it is predicted to gain under 4 meV more in the first or 8 meV in the second, and that gain is counted. One that runs out of steps may have up to 50 meV left. The size correction (after Kumagai and Oba) uses a static permittivity of 21 to 28 by axis. Of three sites it is on the one that is lowest at a charge of −1, by 0.04 and 0.06 eV in PBEsol. Its other charges were started only there, and on another site its levels may differ.", "As the Fermi level rises through the gap, the defect's charge goes from +1 to 0, then −1. (+1/0) lies 0.22 eV above the valence-band top and 1.16 eV below the conduction-band bottom. (0/−1) lies 0.38 eV above the valence-band top and 1.00 eV below the conduction-band bottom.", "Counting from the valence-band top, the study from r²SCAN+rVV10's energies, in the same gap, has (+1/0) unsettled at 0.12 eV; (0/−1) at 0.33 eV. That study's energy at a charge of 0 isn't plain r²SCAN's, whose self-interaction tends to spread a carrier. The trapped hole's energy is taken from its orbital, as calculated in the same structure without that carrier.", "At a charge of −1, it has 1 Sn at 2.14 Å, where P had 1 Sn at 2.54 Å. At a charge of 0, with one unpaired electron and 43% of the atoms' spin on one C, it has 1 Sn at 2.14 Å, where P had 1 Sn at 2.54 Å. At a charge of +1, it has 1 P at 1.68 Å, where P had 1 Sn at 2.54 Å (of which 1 Sn is now 4.13 Å away), and lies 2.4 Å off the site.", "At a charge of +1, HSE06 leaves a force of 0.9 eV/Å, net of any in the perfect cell, on an atom, so that state might gain up to some tenths of an eV by relaxing. With self-interaction taken out, the study in r²SCAN traps a hole 0.33 eV from the valence-band top, at a charge of 0. Methods can differ by half an eV or more on such a carrier, even on one structure.", "At a charge of +1 it has moved so far that it is really an interstitial beside a vacancy. Only the nearest neighbours are listed, so longer bonds may be left out.", "The charge 0 is stable by only 0.08 eV, which is within this method's error, so it may not be stable at all.", "The remaining notes are on the crystal's structure and ground state.", "At its size, the gap in r²SCAN+rVV10 is typically 20 to 40% too narrow, by our tests, and can be under half the real one."]}, "run_times": {"this_property": ["Our DFT code, r²SCAN single point (28 atoms, 12 k-points): 24 s on 4 vCPUs (AMD EPYC).", "Our DFT code, r²SCAN single point (28 atoms, 48 k-points): 22 s on 16 vCPUs (AMD EPYC).", "Our DFT code, r²SCAN single point with band energies, 3 runs (28 atoms, 12 k-points): from 11 s (bands at 10 k-points) to 31 s (bands at 49 k-points) on 16 vCPUs (AMD EPYC), summing to 57 s.", "Our DFT code, HSE06 single point with band energies (28 atoms, 10 k-points, bands at 6 k-points): 6.3 min on 32 vCPUs (AMD EPYC).", "Our DFT code, r²SCAN single point with band energies (28 atoms, 24 k-points, bands at 4 k-points): 14 s on 16 vCPUs (AMD EPYC).", "Our DFT code, r²SCAN DFPT Γ-point phonons, permittivity and Born charges with their ground state (28 atoms, 32 k-points, further k-points of its own for the field's response): 6.4 min on 16 vCPUs (AMD EPYC).", "pydefect, finite-size charge corrections, 22 runs: 2 to 4 s each on 4 vCPUs, summing to 58 s.", "Its runs, timed or not, include those on the perfect crystal, and the semilocal search for the defect's structures."]}}